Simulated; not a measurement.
{"formula": "KCN", "space_group": "Pmmn", "property": "electric field gradients and quadrupole couplings", "method": {"name": "r²SCAN", "program": "dft", "known_error": "In our tests on 74 crystals, 83 quadrupole couplings of various elements lay typically 10% from the measured ones, and within 25% four times in five, though small ones can be far off."}, "notes": ["The gradients are for atoms at rest. Vzz is the tensor's principal value of largest size. A coupling is the size of eQVzz/h, for the isotope's tabulated quadrupole moment Q (Stone, IAEA, INDC(NDS)-0833, 2021).", "The remaining notes are on the crystal's structure and ground state.", "The gap in r²SCAN is typically 20 to 30% too narrow, by our tests."], "values": {"sites": {"K": {"Vzz_1e21_V_per_m2": -0.82, "asymmetry": 0.57, "isotope": "39K", "quadrupole_coupling_size_MHz": 1.19, "highest_NQR_line_MHz": 0.629}, "C": {"Vzz_1e21_V_per_m2": -7.99, "asymmetry": 0.01}, "N": {"Vzz_1e21_V_per_m2": -9.06, "asymmetry": 0.03, "Vzz_axis": "along c (towards a neighbouring C)", "isotope": "14N", "quadrupole_coupling_size_MHz": 4.48, "highest_NQR_line_MHz": 3.39}}}, "structure": {"origin_choice": 2, "cell": {"a": 4.199, "b": 6.085, "c": 5.3}, "sites": [["K", "2a", 0.25, 0.25, 0.225], ["C", "2b", 0.25, 0.75, 0.3593], ["N", "2b", 0.25, 0.75, 0.1387]], "relaxed_in": "r²SCAN", "starting_structure": "a calculated one from the Materials Cloud three-dimensional crystals database, as copied in the data set Massive Atomic Diversity"}, "ground_state": {"method": "r²SCAN", "program": "dft", "energy_above_hull_meV_per_atom": 121, "magnetic_order": "none"}, "notes_on_the_results": {"notes": ["By Löwdin's projections, N's p orbital along the axis of Vzz holds 1.51 electrons, and the two across it 1.20 each on average. These counts move charge from anions to cations, so they compare only between sites with like neighbours, and to about 0.03 electron. In our tests such counts followed large changes of a gradient, but not always those of about 10%."]}, "run_times": {"this_property": ["r²SCAN single point with electric field gradients (6 atoms, 280 k-points): 6 s on 4 vCPUs (AMD EPYC).", "r²SCAN single point (6 atoms, 280 k-points): 6 s on 4 vCPUs (AMD EPYC).", "Together these used 48 vCPU-seconds."]}}